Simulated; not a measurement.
{"formula": "Cs3SrCa2F9", "space_group": "P-3m1", "property": "relaxed structure and formation energy", "method": {"name": "r²SCAN", "program": "dft", "known_error": "On oxides and halides in our tests, it missed measured formation enthalpies by 0.07 eV per atom and volumes by 1% on average. Its competing phases and elements may have used any of our builds. Put on one zero, their energies agreed within 0.13 meV per atom in nine of ten, but about one magnetic run in fifty ended in another state."}, "notes": ["A learned potential took the relaxation's first steps, and DFT finished it. No distortion of lower symmetry was looked for, except any that an order of spins or orbitals brings, so the crystal may be unstable against one.", "The hull is built from a list of measured and predicted phases of these elements, in the same method. Most of those were relaxed by a learned potential and then loosely by DFT, which in a few left the potential's cell as it was.", "A label such as Cs1 counts that element's sites, in the structure's order.", "The formation energy is relative to bcc Cs, fcc Sr (ferromagnetic in r²SCAN, unlike the real metal; the moments lower that metal by about 8 meV per Sr atom), fcc Ca and F₂ molecules.", "Our list of phases has no other structure of this formula, so none was compared.", "The gap of a halide in r²SCAN is typically 25 to 35% too narrow, by our tests."], "structure": {"cell": {"a": 6.496, "c": 7.967}, "sites": [["Cs", "1a", 0, 0, 0], ["Cs", "2d", "1/3", "2/3", 0.3316], ["Sr", "1b", 0, 0, 0.5], ["Ca", "2d", "1/3", "2/3", 0.8407], ["F", "3e", 0.5, 0, 0], ["F", "6i", 0.1722, 0.8278, 0.6752]], "relaxed_in": "r²SCAN", "before_relaxation": {"source": "a calculated one from the Alexandria database", "space_group": "P-3m1", "cell": {"a": 6.586, "c": 8.073}, "sites": [["Cs", "1a", 0, 0, 0], ["Cs", "2d", "1/3", "2/3", 0.3319], ["Sr", "1b", 0, 0, 0.5], ["Ca", "2d", "1/3", "2/3", 0.8398], ["F", "3e", 0.5, 0, 0], ["F", "6i", 0.172, 0.828, 0.675]]}}, "values": {"formation_energy_eV_per_atom": -3.718, "energy_above_hull_meV_per_atom": 7, "cohesive_energy_eV_per_atom": 4.78, "band_gap_eV": 7.74, "gap_is_direct": false, "least_direct_gap_eV": 7.78, "density_g_per_cm3": 4.21, "volume_Å3_per_atom": 19.41, "magnetic_order": "none", "dimensions_of_bonding": 3, "is_polar": false, "nearest_neighbours_Å": {"Ca–F": 2.24, "Sr–F": 2.39, "Cs–F": 3.23}, "neighbours": {"Cs1": "12 F (6 at 3.23 and 6 at 3.25 Å) [CsF₁₂ cuboctahedron]", "Cs2": "12 F (3 at 3.24, 6 at 3.25 and 3 at 3.28 Å) [CsF₁₂ cuboctahedron]", "Sr": "6 F at 2.39 Å [SrF₆ octahedron]", "Ca": "6 F (3 at 2.24 and 3 at 2.26 Å) [CaF₆ octahedron]", "F1": "2 Ca at 2.26 Å (180° apart) and 4 Cs (2 at 3.24 and 2 at 3.25 Å)", "F2": "1 Ca at 2.24 Å, 1 Sr at 2.39 Å and 4 Cs (1 at 3.23, 2 at 3.25 and 1 at 3.28 Å)"}, "shortest_distances_of_other_pairs_Å": {"Cs–Ca": 3.91, "Cs–Sr": 3.98}, "lowest_mixture_of_other_formulas": [{"formula": "Cs3Ca2F7", "space_group": "I4/mmm", "share_of_atoms": 0.8, "formation_energy_eV_per_atom": -3.596, "structure_is_from": "OQMD"}, {"formula": "SrF2", "space_group": "Fm-3m", "share_of_atoms": 0.2, "formation_energy_eV_per_atom": -4.24, "structure_is_from": "the Materials Project"}], "energy_above_that_mixture_meV_per_atom": 7}, "notes_on_the_results": {"notes": ["Through its 6 F, Sr shares corners with 6 Ca. Through its 6 F, Ca shares corners with 3 Sr and 3 Ca (Ca–F–Ca 180°). That count leaves out Cs.", "No moments survive from a start with parallel spins.", "The band gap is indirect, from A to Γ. The least direct gap lies at Γ."]}, "run_times": {"relaxation_and_ground_state": ["The learned potential PET-MAD, first guess at the structure, which DFT may not use (15 atoms): 18 s on 4 vCPUs (AMD EPYC).", "r²SCAN single point, 2 runs (15 atoms): 9 s (36 k-points, spin-polarised) and 26 s (144 k-points) on 4 vCPUs (Intel Xeon).", "r²SCAN relaxation (15 atoms, 36 k-points, 4 steps): 22 s on 4 vCPUs (Intel Xeon).", "r²SCAN single point with band energies (15 atoms, 36 k-points, bands at 58 k-points): 8 s on 16 vCPUs (Intel Xeon).", "r²SCAN single point with band energies (15 atoms, 36 k-points, bands at 43 k-points): 32 s on 4 vCPUs (Intel Xeon).", "Together these used 9.3 vCPU-minutes."]}}